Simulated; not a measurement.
{"material": "amorphous SiO₂/largely crystalline HfO₂ with an oxide layer of 50% Be and 50% P", "family": "dipole layers between amorphous silica and largely crystalline hafnia", "design": {"dopant": "Be", "codopant": "P", "share": 50}, "added_cations_1e14_per_cm2": {"Be": 3.63, "P": 3.63}, "method": "Learned potentials made this structure. NEP89 quenched the two films, and PET-MAD relaxed them, and then, with every mass set to 25 u, melted the middle of the stack at 5000 K, held it at 3200 K for 4.5 ps, cooled it to 1400 K in 9 ps and then to 100 K, and relaxed it. r²SCAN at 500 eV (PAW, Γ point, dipole correction) then relaxed it for up to 12 steps, towards 0.12 eV/Å. Atoms tagged 0 stayed where the potentials put them, and those tagged 2 moved as one body. The undoped stacks' and crystalline oxides' values were calculated beforehand in the DFT code, with the same PAW files. A threshold shift is the vacuum step of a blank, which is the same stack with a layer of HfO₂, less this stack's. In trials with P alone, no chain of bonds joined the silica to the hafnia in 3 of 16 cells. The shift of such a cell is that of two separate faces with the oxide between them, and not of a bonded gate stack.", "check_against_measurements": "This method missed its check: for six elements, differences between mean shifts were 0.32 V off, where 0.25 was allowed and predicting no change gives 0.44. That supports a large change's direction, and not its size. The other quantities are unchecked. No measured shift was compared for Be. No measured shift was compared for P.", "limits": "There is no silicon channel, gate metal or fixed charge, and the layer was put at the interface by hand. The potentials have no explicit long-range electrostatics. PET-MAD's energies favour large dipoles more than r²SCAN's do, so it probably exaggerates differences between layers. The slab's free faces can set its gap. The melt's height is fixed by an assumed volume for each oxide, which the added thickness mostly repeats.", "note": "This is one small glass. Its step scatters from glass to glass by 0.6 to 1.2 V, depending on the layer, so only the mean of many is a prediction. A state's shares are as the DFT code divides it among the atoms, and another division would give other shares.", "zero_of_the_shifts": "The blank only adds HfO₂ to HfO₂, which should shift nothing, yet its vacuum step lies 0.26 ± 0.05 V from that of the stack with no layer, for an unknown cause. So the zero of these shifts is unsure by about that much, and those from the blank were mostly more negative than the measured ones. This layer's mean shift is negative from the blank and positive from the stack with no layer, so the calculation doesn't show which way it moves a threshold.", "threshold_shift_of_all_cells_V": {"mean": -0.254, "standard_error": 0.106, "cells": 126, "mean_from_the_stack_with_no_layer": 0.026}, "r2SCAN": {"vacuum_step_hafnia_less_silica_eV": -2.203, "slab_gap_eV": 3.701, "highest_filled_state_shares": {"O": 0.95, "Si": 0.03, "Hf": 0.0, "P": 0.0, "Be": 0.02}, "lowest_empty_state_shares": {"O": 0.45, "Si": 0.0, "Hf": 0.55, "P": 0.0, "Be": 0.0}, "threshold_shift_V": 0.973, "largest_force_left_eV_per_angstrom": 0.102, "dopants": {"Be": {"effective_coordination_number": 2.91, "oxygen_bond_angstrom": 1.539, "share_of_its_oxygens_on_Si": 0.27, "share_of_its_oxygens_on_Hf": 0.27}, "P": {"effective_coordination_number": 3.98, "oxygen_bond_angstrom": 1.538, "share_of_its_oxygens_on_Si": 0.0, "share_of_its_oxygens_on_Hf": 0.69}}, "Si_O_Si_bridges": 47, "oxygens_on_one_Si": 2, "O_O_bonds": 0}, "structure_from_the_learned_potentials": {"cell_angstrom": [10.5, 10.5, 29.0], "elements": "O Si O O Si Si O O O O O Si O Si O Si O O Si O O O O Si Si O Si O Si O Si O O O Si Si O O Si O O O Si O Si O Si Si Si O O O Si Si O O O Si O O O O O O O Si O O O O O O O O O Hf Hf O O O O O O O O Hf O O O O O O O Hf O O O O O O Hf Hf O O O O Hf O Hf Hf O O O Hf Hf O O O O Hf O O O Hf O Hf O O O Hf Hf Hf O Hf O Hf O Hf Hf Hf Hf O O Hf O O P O O Be Be P Be O O O O O O Be P O O P O O", "tags": "1000001100100110001011011011110010101011100100010011000011100010000010102122111222221221122212122111122111111221111212211121222222222211112211111111111111111111111111", "positions_angstrom": [[8.411, 9.456, 9.616], [5.124, 1.172, 6.215], [5.323, 3.706, 8.553], [8.865, 1.651, 5.918], [7.66, 2.62, 6.437], [10.136, 1.412, 6.888], [7.688, 1.475, 12.349], [3.792, 0.108, 10.548], [8.237, 4.099, 6.184], [4.528, 6.225, 8.559], [0.263, 8.472, 12.204], [8.641, 9.618, 8.045], [7.549, 8.554, 5.193], [3.74, 10.36, 12.161], [3.291, 2.692, 11.898], [0.167, 6.698, 8.579], [8.772, 8.165, 7.343], [3.753, 8.69, 9.02], [2.81, 9.955, 9.42], [9.89, 0.076, 7.766], [9.946, 4.334, 10.147], [4.992, 1.009, 12.585], [0.75, 8.021, 7.783], [9.769, 7.362, 11.561], [0.862, 9.94, 11.764], [2.434, 0.303, 8.079], [7.313, 8.707, 10.553], [8.203, 7.818, 11.566], [2.368, 3.521, 10.941], [3.245, 4.379, 9.897], [5.025, 7.752, 8.603], [9.002, 6.321, 5.374], [6.13, 1.805, 10.283], [10.246, 2.674, 7.916], [9.205, 1.749, 11.816], [6.013, 2.256, 8.75], [10.148, 0.47, 12.065], [3.163, 4.462, 7.155], [10.326, 2.872, 9.515], [1.431, 4.52, 11.836], [6.521, 9.852, 11.353], [3.552, 1.296, 5.835], [1.809, 5.321, 6.853], [2.157, 0.058, 12.53], [9.44, 5.14, 6.403], [1.423, 5.681, 8.406], [2.34, 0.419, 6.469], [10.321, 4.505, 11.747], [8.935, 7.883, 5.734], [7.305, 10.165, 7.32], [1.395, 9.712, 10.216], [9.706, 3.164, 12.469], [4.047, 4.688, 8.547], [1.264, 8.144, 6.234], [5.156, 1.198, 7.853], [0.493, 4.634, 6.133], [6.242, 7.881, 9.678], [6.36, 0.921, 11.614], [9.23, 1.886, 10.195], [9.471, 5.82, 7.88], [0.996, 1.225, 6.063], [10.416, 8.448, 5.33], [9.784, 5.92, 12.32], [2.024, 6.709, 5.987], [6.22, 2.295, 5.725], [6.49, 9.203, 6.272], [7.465, 2.416, 8.041], [5.609, 8.139, 7.127], [10.269, 7.14, 10.043], [2.268, 9.375, 5.946], [1.333, 2.562, 10.068], [5.518, 10.246, 5.537], [4.426, 5.036, 23.757], [5.77, 5.013, 20.233], [6.91, 10.285, 21.989], [8.385, 3.285, 23.376], [8.792, 7.531, 19.559], [5.483, 8.673, 20.151], [4.882, 3.363, 14.013], [1.66, 3.282, 21.99], [4.428, 8.534, 23.754], [6.907, 3.286, 21.994], [9.632, 3.294, 21.789], [4.428, 1.535, 23.754], [8.188, 6.207, 16.421], [5.795, 5.036, 22.284], [4.385, 10.287, 21.797], [3.362, 5.265, 19.567], [7.118, 6.665, 18.859], [1.66, 6.782, 21.993], [1.986, 1.53, 23.804], [9.68, 1.537, 23.742], [9.287, 1.418, 18.147], [0.546, 5.032, 22.276], [0.332, 8.393, 20.197], [7.24, 8.536, 23.805], [1.985, 5.03, 23.806], [0.225, 1.556, 20.183], [3.036, 7.799, 19.689], [5.734, 1.629, 20.146], [7.292, 4.813, 17.643], [0.55, 8.531, 22.273], [4.381, 6.787, 21.798], [8.849, 8.386, 15.372], [6.975, 0.706, 17.606], [2.461, 4.088, 15.891], [2.991, 1.021, 17.572], [8.413, 4.095, 19.058], [10.183, 10.23, 19.36], [0.55, 1.531, 22.273], [7.24, 1.534, 23.804], [1.149, 8.425, 16.238], [4.206, 1.804, 16.315], [3.285, 9.665, 20.057], [4.484, 3.492, 19.621], [1.986, 8.533, 23.804], [1.344, 0.46, 16.548], [6.909, 6.785, 21.994], [1.662, 10.283, 21.988], [1.583, 6.4, 19.378], [6.202, 7.952, 15.767], [4.645, 7.128, 17.556], [9.678, 5.038, 23.75], [10.147, 3.299, 19.354], [9.68, 8.534, 23.745], [8.386, 6.783, 23.377], [4.38, 3.29, 21.799], [9.633, 6.786, 21.788], [7.238, 5.035, 23.807], [3.131, 3.281, 23.383], [8.386, 10.284, 23.374], [5.797, 1.534, 22.282], [9.636, 10.286, 21.788], [3.132, 10.281, 23.38], [8.13, 9.503, 19.772], [4.445, 3.675, 15.813], [2.984, 2.424, 18.912], [4.938, 6.718, 19.52], [3.132, 6.781, 23.383], [5.798, 8.536, 22.282], [6.367, 10.442, 19.323], [4.372, 10.33, 18.536], [0.665, 4.84, 20.209], [10.062, 7.235, 16.593], [1.911, 5.923, 17.469], [0.641, 3.714, 17.59], [1.305, 4.748, 16.645], [5.438, 3.904, 17.837], [1.762, 10.31, 19.026], [9.279, 9.872, 15.189], [3.665, 8.656, 14.268], [1.379, 9.787, 15.538], [4.37, 2.539, 12.889], [10.108, 6.423, 18.512], [9.56, 8.76, 17.984], [0.218, 10.018, 14.583], [2.796, 9.752, 14.984], [8.66, 0.672, 15.787], [3.892, 7.357, 15.124], [7.637, 7.505, 15.716], [8.197, 1.459, 16.996], [0.289, 5.427, 15.743], [5.502, 5.541, 15.876], [5.03, 7.009, 16.06], [7.838, 2.915, 16.686], [4.177, 9.008, 12.882]]}, "structure_after_r2SCAN": {"cell_angstrom": [10.5, 10.5, 29.0], "elements": "O Si O O Si Si O O O O O Si O Si O Si O O Si O O O O Si Si O Si O Si O Si O O O Si Si O O Si O O O Si O Si O Si Si Si O O O Si Si O O O Si O O O O O O O Si O O O O O O O O O Hf Hf O O O O O O O O Hf O O O O O O O Hf O O O O O O Hf Hf O O O O Hf O Hf Hf O O O Hf Hf O O O O Hf O O O Hf O Hf O O O Hf Hf Hf O Hf O Hf O Hf Hf Hf Hf O O Hf O O P O O Be Be P Be O O O O O O Be P O O P O O", "tags": "1000001100100110001011011011110010101011100100010011000011100010000010102122111222221221122212122111122111111221111212211121222222222211112211111111111111111111111111", "positions_angstrom": [[8.42, 9.448, 9.617], [5.124, 1.172, 6.215], [5.323, 3.706, 8.553], [8.865, 1.651, 5.918], [7.66, 2.62, 6.437], [10.136, 1.412, 6.888], [7.719, 1.467, 12.355], [3.806, 0.109, 10.543], [8.237, 4.099, 6.184], [4.528, 6.225, 8.559], [0.248, 8.48, 12.209], [8.641, 9.618, 8.045], [7.549, 8.554, 5.193], [3.797, 10.313, 12.146], [3.28, 2.713, 11.941], [0.167, 6.698, 8.579], [8.772, 8.165, 7.343], [3.753, 8.69, 9.02], [2.816, 9.957, 9.418], [9.89, 0.076, 7.766], [9.934, 4.315, 10.14], [5.01, 1.003, 12.572], [0.75, 8.021, 7.783], [9.763, 7.366, 11.555], [0.892, 9.934, 11.782], [2.434, 0.303, 8.079], [7.316, 8.706, 10.546], [8.194, 7.81, 11.565], [2.377, 3.528, 10.947], [3.258, 4.374, 9.902], [5.025, 7.752, 8.603], [9.002, 6.321, 5.374], [6.146, 1.818, 10.289], [10.246, 2.674, 7.916], [9.241, 1.746, 11.834], [6.013, 2.256, 8.75], [10.215, 0.498, 12.134], [3.163, 4.462, 7.155], [10.339, 2.856, 9.517], [1.43, 4.546, 11.808], [6.537, 9.861, 11.342], [3.552, 1.296, 5.835], [1.809, 5.321, 6.853], [2.221, -0.026, 12.554], [9.44, 5.14, 6.403], [1.423, 5.681, 8.406], [2.34, 0.419, 6.469], [10.321, 4.51, 11.73], [8.935, 7.883, 5.734], [7.305, 10.165, 7.32], [1.406, 9.724, 10.229], [9.722, 3.174, 12.473], [4.047, 4.688, 8.547], [1.264, 8.144, 6.234], [5.156, 1.198, 7.853], [0.493, 4.634, 6.133], [6.238, 7.88, 9.682], [6.39, 0.927, 11.612], [9.27, 1.85, 10.213], [9.471, 5.82, 7.88], [0.996, 1.225, 6.063], [10.416, 8.448, 5.33], [9.784, 5.923, 12.309], [2.024, 6.709, 5.987], [6.22, 2.295, 5.725], [6.49, 9.203, 6.272], [7.465, 2.416, 8.041], [5.609, 8.139, 7.127], [10.268, 7.143, 10.042], [2.268, 9.375, 5.946], [1.349, 2.566, 10.074], [5.518, 10.246, 5.537], [4.669, 4.999, 23.846], [6.02, 4.988, 20.332], [7.153, 10.247, 22.079], [8.628, 3.248, 23.466], [9.042, 7.492, 19.645], [5.74, 8.625, 20.235], [4.959, 3.308, 14.023], [1.903, 3.244, 22.08], [4.671, 8.496, 23.843], [7.15, 3.249, 22.083], [9.876, 3.256, 21.878], [4.671, 1.498, 23.844], [8.479, 6.178, 16.508], [6.038, 4.999, 22.373], [4.628, 10.25, 21.886], [3.621, 5.232, 19.629], [7.374, 6.615, 18.936], [1.903, 6.744, 22.082], [2.229, 1.492, 23.894], [9.923, 1.5, 23.832], [9.585, 1.392, 18.203], [0.79, 4.995, 22.365], [0.588, 8.364, 20.286], [7.483, 8.499, 23.894], [2.228, 4.992, 23.895], [0.481, 1.511, 20.276], [3.299, 7.772, 19.742], [6.003, 1.591, 20.236], [7.587, 4.768, 17.704], [0.793, 8.494, 22.363], [4.625, 6.75, 21.888], [9.145, 8.354, 15.448], [7.263, 0.682, 17.721], [2.749, 4.078, 16.017], [3.292, 0.994, 17.64], [8.698, 4.06, 19.131], [10.452, 10.188, 19.431], [0.793, 1.494, 22.362], [7.484, 1.497, 23.893], [1.421, 8.434, 16.328], [4.535, 1.799, 16.434], [3.539, 9.628, 20.128], [4.76, 3.468, 19.689], [2.229, 8.496, 23.894], [1.66, 0.467, 16.583], [7.152, 6.747, 22.084], [1.906, 10.245, 22.077], [1.84, 6.368, 19.478], [6.507, 7.912, 15.827], [4.916, 7.095, 17.59], [9.922, 5.0, 23.839], [10.423, 3.257, 19.435], [9.923, 8.496, 23.834], [8.629, 6.746, 23.467], [4.623, 3.253, 21.888], [9.876, 6.749, 21.878], [7.481, 4.997, 23.896], [3.374, 3.244, 23.472], [8.63, 10.246, 23.464], [6.04, 1.497, 22.372], [9.879, 10.248, 21.878], [3.376, 10.244, 23.47], [8.394, 9.453, 19.863], [4.708, 3.653, 15.844], [3.265, 2.381, 18.994], [5.199, 6.682, 19.562], [3.375, 6.744, 23.472], [6.041, 8.498, 22.372], [6.632, 10.403, 19.417], [4.65, 10.295, 18.626], [0.919, 4.806, 20.303], [10.349, 7.214, 16.675], [2.156, 5.94, 17.554], [0.926, 3.71, 17.694], [1.578, 4.741, 16.743], [5.718, 3.906, 17.923], [2.032, 10.275, 19.09], [9.553, 9.842, 15.259], [3.904, 8.606, 14.266], [1.658, 9.776, 15.593], [4.385, 2.52, 12.893], [10.368, 6.404, 18.612], [9.819, 8.728, 18.065], [0.486, 10.004, 14.657], [3.057, 9.705, 15.006], [8.912, 0.631, 15.861], [4.208, 7.333, 15.138], [7.942, 7.465, 15.786], [8.475, 1.421, 17.073], [0.563, 5.392, 15.822], [5.784, 5.502, 15.914], [5.326, 6.98, 16.096], [8.103, 2.874, 16.757], [4.29, 8.966, 12.844]]}, "run_times": ["melt and quench of 2 cells with the learned potential PET-MAD, 64 runs (166 atoms): 2,256 to 5,092 s each on 4 vCPUs (AMD EPYC, Intel Xeon).", "r²SCAN relaxation, 126 runs (166 atoms): 120 to 810 s each on 16 vCPUs (AMD EPYC, Intel Xeon).", "HSE06 single point, 4 runs (166 atoms): 592 to 668 s each on 16 vCPUs (AMD EPYC, Intel Xeon)."]}